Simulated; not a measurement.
{"formula": "Ag2MgGeS4", "space_group": "Pmn2_1", "property": "surface energy and band edges", "of": {"face": "(1 2 0)", "termination": "AgS, with Mg at 0.36 Å, S at 0.54 Å and S at 1.55 Å beneath it as cut"}, "method": {"name": "r²SCAN on a slab, with HSE06 for the band edges that are marked so", "program": "dft", "known_error": "In our tests on ten faces, ionisation energies were on average 0.4 eV off in HSE06 and 0.8 in r²SCAN, and up to 1.1 and 1.7 too low (MgO), and seven faces' affinities 0.3 and 0.4 eV off on average, and up to 0.9 and 1.2; the surface energy is untested."}, "notes": ["The cut isn't flat, but goes round some atoms.", "The cut breaks 7.2 Ag–S (2.56 Å) and 1.8 Mg–S (2.49 Å) bonds per nm², for the two new faces together.", "The slab is bare and stoichiometric. A learned potential (PET-OMat) chose its cut and starting positions, from which r²SCAN relaxed it, with its middle held. A reconstruction may have been missed.", "The remaining notes are on the crystal's structure and ground state.", "r²SCAN puts Cu's and Ag's filled d levels too high, so such a compound's gap is typically 0.6 to 1.1 eV too narrow, and can close."], "caution": "Some of these results are doubtful; see the notes after them.", "structure": {"cell": {"a": 7.688, "b": 7.071, "c": 6.581}, "sites": [["Ag", "4b", 0.2413, 0.174, 0], ["Mg", "2a", 0, 0.3541, 0.4787], ["Ge", "2a", 0, 0.6713, 0.9849], ["S", "2a", 0, 0.3826, 0.8527], ["S", "2a", 0, 0.6659, 0.3224], ["S", "4b", 0.2366, 0.8291, 0.8824]], "relaxed_in": "r²SCAN", "starting_structure": "a calculated one from the Alexandria database", "slab": {"atoms": 96, "thickness_A": 19.3, "surface_cell": {"a": 6.58, "b": 16.92, "gamma": 90.0}}}, "values": {"surface_energy_J_per_m2": 0.29, "ionisation_energy_eV": 5.7, "electron_affinity_eV": 4.17, "ionisation_energy_hse06_eV": 6.16, "electron_affinity_hse06_eV": 3.95, "gap_at_face_eV": 1.53, "tensile_surface_stress_averaged_over_directions_N_per_m": 0.1, "outer_atoms_move_out_from_slab_middle_A": {"S": 0.08, "Ag": -0.42}}, "ground_state": {"method": "r²SCAN", "program": "dft", "energy_above_hull_meV_per_atom": 8, "magnetic_order": "none"}, "notes_on_the_results": {"notes": ["Relaxing moves Mg atoms by up to 1.0 Å, so the values are of a face that has rearranged, and may no longer end as it was cut."]}, "run_times": {"this_property": ["The learned potential PET-OMat, first guess at the structure, which DFT may not use (16 atoms): 7 s on 4 vCPUs (AMD EPYC).", "The learned potential PET-OMat, screening and relaxations of candidate slabs, 3 runs (at most 128 atoms): from 60 s (1 face) to 7.9 min (14 faces) on 16 vCPUs (AMD EPYC), summing to 11 min.", "r²SCAN relaxation in a fixed cell, 6 runs (cell with vacuum): from 17 s (32 atoms, 9 k-points, 5 steps) to 55 s (96 atoms, 3 k-points, 6 steps) on 16 vCPUs (AMD EPYC), summing to 3.0 min.", "r²SCAN single point, 7 runs: from 21 s (16 atoms, 48 k-points) to 56 s (32 atoms, 8 k-points, cell with vacuum) on 4 vCPUs (AMD EPYC), summing to 3.9 min.", "r²SCAN single point, 5 runs (cell with vacuum): from 17 s (64 atoms, 2 k-points) to 84 s (96 atoms, 8 k-points) on 16 vCPUs (AMD EPYC), summing to 3.1 min.", "r²SCAN single point with band energies, 3 runs (cell with vacuum): from 42 s (48 atoms, 8 k-points, bands at 14 k-points) to 3.8 min (96 atoms, 8 k-points, bands at 14 k-points) on 16 vCPUs (AMD EPYC), summing to 5.3 min.", "r²SCAN single point with band energies, 2 runs (16 atoms, bands at 1 k-point): 12 s (24 k-points) and 15 s (36 k-points) on 4 vCPUs (AMD EPYC).", "HSE06 single point (16 atoms, 36 k-points): 21 s on 16 vCPUs (AMD EPYC).", "HSE06 single point, 3 runs (cell with vacuum): from 42 s (32 atoms, 4 k-points) to 91 s (64 atoms, 2 k-points) on 16 vCPUs (AMD EPYC), summing to 3.0 min.", "Together these used 7.2 vCPU-hours.", "These runs were for 3 cuts of its faces together."]}}